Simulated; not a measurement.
{"conductor": "CoSi2 (fluorite)", "space_group": "Fm-3m (225)", "shape": "a free-standing (110) film", "atoms_in_the_bare_cut's_repeat": "Co6Si12", "cover_on_the_upper_face": "Cl", "nominal_thickness_nm_at_r²SCAN's_lattice": 1.13, "series": ["The (110) films of CoSi2 (fluorite), with Cl on the upper face", "Covers on the 1.13 nm (110) film of CoSi2 (fluorite)"], "about": "The ballistic conductance counts the channels that are open along the current, with the atoms at rest. It's the most that this perfect periodic structure could pass, with ideal contacts, and isn't a resistivity: a real line conducts far less once it's longer than a mean free path, and roughness can scatter its surface's states most.", "method": "Plane-wave PAW DFT in VASP, in r²SCAN, PBEsol and RPBE, at 450 eV, with the datasets Si, Cl and Co, about 13 Å of vacuum and no dipole correction. The structure is r²SCAN's, and in PBEsol and RPBE it's scaled evenly to that method's own bulk volume, without being relaxed again. The self-consistent run, which gives the work function, has a Gaussian smearing of 0.06 eV, and k-points that span 60 Å or more. In its fixed potential we took the bands and their slopes at 216 k-points in r²SCAN. Our own script then continued each level linearly across its cell of that mesh, found the chemical potential at 300 K, and averaged the number of open channels over the electrons' energies. The bulk's values are calculated likewise, along the same direction. The nominal thickness is that of a layer that holds the conductor's atoms at the bulk's mean volume for an atom. The adsorption energy is over the bare film and half of a molecule of Cl2, at 0 K and with no zero-point energy, so a negative one binds. 1 fΩ m² is 10⁻¹⁵ Ω m², and one quantum is 77.5 µS.", "structure_found_by": "It's a flat cut through the crystal. It keeps r²SCAN's bulk lattice along its plane, in the shortest repeat. PBEsol relaxed all its atoms, both as cut and from a shaken start with no symmetry. The shaken one ended no lower, to within 7 meV, so r²SCAN then relaxed the other. Longer repeats and other packings weren't searched, so it needn't be the lowest form, and a real film might reconstruct or break up. One Cl atom in each repeat was then set on the upper face at 6 places in turn, and the whole film was shaken and relaxed in PBEsol. Those ended up to 0.61 eV apart, and r²SCAN relaxed the lowest, in any symmetry that it nearly had and that cost it no energy. It did the same for the next that was over 0.02 eV higher, and this is the lower of the two. Other coverages, other orders and starts beneath the face weren't tried. The cover has one atom in each repeat of the bare film, or 5.0 per nm². It's perfectly ordered, so it changes the bands but scatters nothing. Its atoms lie 3.8 Å apart, in rows that are 5.3 Å apart and run at 0° to [1-10] and 90° to [001]. r²SCAN's relaxation has 0.1 eV of smearing, and k-points that span 40 Å or more. With those it also tried a start with parallel moments and one with mixed signs. No moment of 0.1 μB stayed that lowers the cell by 3 meV, so the final runs start with no spin.", "tests": "Our sums gave free electrons' exact conductance within 1% in one, two and three dimensions, but they can miscount at a node or a small gap, usually upwards, unless the mesh there is very fine. Several metals' bulk conductances are within about 1% of those that a second code, our DFT code, gave by another method, and CoSi's and CuAl2's within 3%. A finer mesh moved most tested bulks' by at most about 1%. In seven films, of Cu, Ru, Mo, NiAl, MoP, CoSi and NbAs, a cutoff of 600 eV, 5 Å more vacuum, denser k-points or a finer mesh for the bands moved r²SCAN's conductance by at most 1.1%, its excess energy by 0.4% and its work function by 0.03 eV (0.7%). ", "lab_check": "The conductance hasn't been checked against measurements. The work functions missed our check, on 24 clean faces of ten elements, in films of 1.5 nm or more, against Derry, Kern and Worth's recommended values (as arXiv:1902.07811 quotes them). On average r²SCAN's were 0.28 eV (5.9%) off, PBEsol's 0.20 eV (4.2%) and RPBE's 0.41 eV (8.7%), mostly too low, where our mark was 5%. Their changes between faces were 38 to 43% off, against a mark of 35%, though about 89% had the right sign.", "results": {"r²SCAN": {"ballistic_conductance_along": {"[1-10]": {"in_quanta_of_2e2_over_h_per_nm_of_width": 8.34, "per_area_of_the_cross_section_per_fOhm_m2": 0.573, "the_bulk's_per_fOhm_m2": 0.799, "over_the_bulk's": 0.718, "over_the_bare_film's": 0.883, "quanta_with_the_chemical_potential_shifted_by_eV": {"-0.2": 7.14, "-0.1": 7.7, "+0.1": 8.99, "+0.2": 9.29}, "conductivity_over_the_bulk's_if_all_states_had_one_lifetime": 0.536}, "[001]": {"in_quanta_of_2e2_over_h_per_nm_of_width": 4.83, "per_area_of_the_cross_section_per_fOhm_m2": 0.332, "the_bulk's_per_fOhm_m2": 0.793, "over_the_bulk's": 0.419, "over_the_bare_film's": 0.884, "quanta_with_the_chemical_potential_shifted_by_eV": {"-0.2": 5.15, "-0.1": 5.16, "+0.1": 4.93, "+0.2": 5.57}, "conductivity_over_the_bulk's_if_all_states_had_one_lifetime": 0.186}}, "density_of_states_at_the_chemical_potential_per_eV_and_atom_of_the_conductor": 0.341, "the_bulk's_density_of_states": 0.32, "mean_of_the_two_faces'_work_functions_eV": 4.97, "adsorption_energy_eV_per_atom": -1.99}, "PBEsol": {"lengths_scaled_by": 0.9999, "ballistic_conductance_along": {"[1-10]": {"in_quanta_of_2e2_over_h_per_nm_of_width": 8.45, "per_area_of_the_cross_section_per_fOhm_m2": 0.581, "the_bulk's_per_fOhm_m2": 0.804, "over_the_bulk's": 0.723, "over_the_bare_film's": 0.88, "quanta_with_the_chemical_potential_shifted_by_eV": {"-0.2": 7.11, "-0.1": 7.89, "+0.1": 9.02, "+0.2": 9.24}, "conductivity_over_the_bulk's_if_all_states_had_one_lifetime": 0.539}, "[001]": {"in_quanta_of_2e2_over_h_per_nm_of_width": 4.96, "per_area_of_the_cross_section_per_fOhm_m2": 0.341, "the_bulk's_per_fOhm_m2": 0.806, "over_the_bulk's": 0.423, "over_the_bare_film's": 0.891, "quanta_with_the_chemical_potential_shifted_by_eV": {"-0.2": 5.37, "-0.1": 5.43, "+0.1": 4.85, "+0.2": 5.44}, "conductivity_over_the_bulk's_if_all_states_had_one_lifetime": 0.19}}, "density_of_states_at_the_chemical_potential_per_eV_and_atom_of_the_conductor": 0.357, "the_bulk's_density_of_states": 0.337, "mean_of_the_two_faces'_work_functions_eV": 4.92, "adsorption_energy_eV_per_atom": -1.91}, "RPBE": {"lengths_scaled_by": 1.0134, "ballistic_conductance_along": {"[1-10]": {"in_quanta_of_2e2_over_h_per_nm_of_width": 8.24, "per_area_of_the_cross_section_per_fOhm_m2": 0.559, "the_bulk's_per_fOhm_m2": 0.783, "over_the_bulk's": 0.714, "over_the_bare_film's": 0.875, "quanta_with_the_chemical_potential_shifted_by_eV": {"-0.2": 6.99, "-0.1": 7.45, "+0.1": 8.92, "+0.2": 9.08}, "conductivity_over_the_bulk's_if_all_states_had_one_lifetime": 0.535}, "[001]": {"in_quanta_of_2e2_over_h_per_nm_of_width": 4.8, "per_area_of_the_cross_section_per_fOhm_m2": 0.326, "the_bulk's_per_fOhm_m2": 0.787, "over_the_bulk's": 0.414, "over_the_bare_film's": 0.888, "quanta_with_the_chemical_potential_shifted_by_eV": {"-0.2": 5.25, "-0.1": 5.21, "+0.1": 4.85, "+0.2": 5.38}, "conductivity_over_the_bulk's_if_all_states_had_one_lifetime": 0.187}}, "density_of_states_at_the_chemical_potential_per_eV_and_atom_of_the_conductor": 0.373, "the_bulk's_density_of_states": 0.354, "mean_of_the_two_faces'_work_functions_eV": 4.8, "adsorption_energy_eV_per_atom": -1.54}}, "agreement_on_the_conductance_per_area": {"[1-10]": {"range_across_methods_as_percent_of_their_mean": 4, "it_is": "below the bulk's in every method"}, "[001]": {"range_across_methods_as_percent_of_their_mean": 5, "it_is": "below the bulk's in every method"}}, "inside_the_film": {"about": "In r²SCAN. The shares of the conductance along [1-10] weigh each state by its projections on the atoms' spheres, which favour d orbitals.", "layers": 6, "spacings_of_the_top_layers_in_the_bulk_and_here_A": [[1.878, 1.789], [1.878, 1.886], [1.878, 1.869]], "the_cover": {"atoms_per_nm2": 5.0, "height_over_the_conductor's_highest_atom_A": 1.78, "bonds_within_1.25_times_its_shortest_A": {"Si": [2.18], "Co": [2.39]}, "percent_of_the_conductance": 1.2}, "percent_of_the_conductance_by_layer_from_the_top": [["CoSi2", 15.0], ["CoSi2", 15.6], ["CoSi2", 13.7], ["CoSi2", 15.6], ["CoSi2", 14.6], ["CoSi2", 24.3]]}, "structure_in_r²SCAN": {"repeat_A": [[3.757, 0.0, 0.0], [0.0, 5.3132, 0.0]], "currents'_directions": {"[1-10]": [1.0, 0.0, 0.0], "[001]": [0.0, 1.0, 0.0]}, "atoms_A": [["Si", 0.027, 3.912, 7.587], ["Si", 0.028, 1.262, 7.583], ["Co", 1.906, 2.587, 7.495], ["Si", 1.907, 1.268, 9.376], ["Si", 1.907, 3.905, 9.376], ["Co", 0.029, -0.069, 9.416], ["Si", 0.027, 3.907, 11.281], ["Si", 0.029, 1.264, 11.286], ["Co", 1.907, 2.587, 11.269], ["Si", 1.905, 1.258, 13.147], ["Si", 1.906, 3.916, 13.147], ["Co", 0.029, -0.074, 13.149], ["Si", 0.009, 3.939, 15.038], ["Si", 0.032, 1.255, 14.998], ["Co", 1.897, 2.587, 15.064], ["Si", 1.865, 1.176, 16.771], ["Si", 1.888, 3.996, 16.803], ["Co", -0.038, -0.052, 16.893], ["Cl", 0.8, 1.319, 18.669]]}, "run_times": ["r²SCAN relaxation of a bulk crystal, in VASP, 2 runs (3 atoms): 20 to 49 s each on 16 vCPUs (AMD EPYC).", "r²SCAN bands of a bulk crystal, in VASP (3 atoms): 301 s on 32 vCPUs (AMD EPYC).", "PBEsol relaxation of a bulk crystal, in VASP, 2 runs (3 atoms): 12 to 26 s each on 16 vCPUs (AMD EPYC).", "PBEsol bands of a bulk crystal, in VASP (3 atoms): 138 s on 32 vCPUs (AMD EPYC).", "RPBE relaxation of a bulk crystal, in VASP, 2 runs (3 atoms): 9 to 20 s each on 16 vCPUs (AMD EPYC).", "RPBE bands of a bulk crystal, in VASP (3 atoms): 169 s on 32 vCPUs (AMD EPYC).", "PBEsol relaxation of a film, in VASP, 10 runs (18 to 19 atoms): 84 to 3,155 s each on 16 vCPUs (AMD EPYC, Intel Xeon).", "r²SCAN relaxation of a film, in VASP, 3 runs (18 to 19 atoms): 855 to 2,931 s each on 16 vCPUs (AMD EPYC).", "r²SCAN single point of a film, in VASP, 7 runs (18 to 19 atoms): 700 to 3,228 s each on 16 vCPUs (AMD EPYC, Intel Xeon).", "r²SCAN bands of a film, in VASP, 2 runs (18 to 19 atoms): 1,748 to 4,422 s each on 16 vCPUs (AMD EPYC, Intel Xeon).", "r²SCAN single point of a bulk crystal, in VASP (3 atoms): 218 s on 16 vCPUs (AMD EPYC).", "PBEsol bands of a film, in VASP, 2 runs (18 to 19 atoms): 574 to 2,653 s each on 16 vCPUs (AMD EPYC, Intel Xeon).", "PBEsol single point of a bulk crystal, in VASP (3 atoms): 67 s on 16 vCPUs (AMD EPYC).", "RPBE bands of a film, in VASP, 2 runs (18 to 19 atoms): 664 to 1,229 s each on 16 vCPUs (AMD EPYC, Intel Xeon).", "RPBE single point of a bulk crystal, in VASP (3 atoms): 69 s on 16 vCPUs (AMD EPYC).", "PBEsol relaxation of a film, in VASP, which ended unfinished (19 atoms): 2,609 s on 16 vCPUs (Intel Xeon).", "r²SCAN relaxation of a molecule, in VASP, 2 runs (2 atoms): 20 to 36 s each on 16 vCPUs (Intel Xeon).", "r²SCAN single point of a molecule, in VASP (2 atoms): 18 s on 16 vCPUs (AMD EPYC).", "PBEsol single point of a film, in VASP (18 atoms): 315 s on 16 vCPUs (AMD EPYC).", "PBEsol relaxation of a molecule, in VASP, 2 runs (2 atoms): 10 to 11 s each on 16 vCPUs (Intel Xeon).", "PBEsol single point of a molecule, in VASP (2 atoms): 6 s on 16 vCPUs (Intel Xeon).", "RPBE single point of a film, in VASP (18 atoms): 236 s on 16 vCPUs (Intel Xeon).", "RPBE relaxation of a molecule, in VASP, 2 runs (2 atoms): 8 to 14 s each on 16 vCPUs (AMD EPYC).", "RPBE single point of a molecule, in VASP (2 atoms): 9 s on 16 vCPUs (AMD EPYC)."]}